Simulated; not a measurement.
{"formula": "GdMnO3", "space_group": "Pnma", "property": "Bader charges", "method": {"name": "r²SCAN+U (U = 1.7 eV on Mn), with Bader's analysis of the density", "program": "our DFT code", "known_error": "In our tests on over 100 crystals, our DFT code's and VASP's mean charges of an element differed by 0.01 e in the median, and by about 0.3 e at most, in perchlorates, where our DFT code's match a calculation with all the electrons."}, "notes": ["A Bader charge is not an oxidation state: in a salt it's usually smaller, and in an alloy it also counts how the atoms share the space.", "Our own script averages the atoms' charges, and gives any maximum of the density on a bond between two like atoms of a non-metal or metalloid to those atoms.", "The remaining notes are on the crystal's structure and ground state.", "In our tests on oxides, the gap in r²SCAN with a U missed measured ones by 0.5 eV on average, and was about as often too wide as too narrow.", "r²SCAN+U can choose the wrong magnetic order, or give one to a crystal that really has none."], "structure": {"cell": {"a": 5.855, "b": 7.462, "c": 5.339}, "sites": [["Gd", "4c", 0.079, 0.25, 0.4832], ["Mn", "4a", 0, 0, 0], ["O", "4c", 0.4665, 0.25, 0.6061], ["O", "8d", 0.176, 0.5513, 0.7061]], "relaxed_in": "r²SCAN+U (U = 1.7 eV on Mn)", "starting_structure": "a measured one from the Crystallography Open Database"}, "values": {"mean_charges_e": {"Gd": 2.17, "Mn": 1.8, "O": -1.32}, "mean_basin_volumes_Å3": {"Gd": 13.9, "Mn": 7.7, "O": 12.2}}, "ground_state": {"method": "r²SCAN+U", "program": "our DFT code", "energy_above_hull_meV_per_atom": 0, "magnetic_order": "ferrimagnetic"}, "run_times": {"this_property": ["Our DFT code, r²SCAN+U single point with Bader charges (20 atoms, 160 k-points, spin-polarised): 37 s on 16 vCPUs (AMD EPYC)."]}}